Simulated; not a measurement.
{"material": "amorphous P₂O₅ on monolayer MoS₂", "family": "amorphous insulators on monolayer channels", "design": {"channel": "MoS2", "host": "P", "guest": null, "share": 0.2, "nitrogen": 0}, "what": "one periodic stack of amorphous P₂O₅ and monolayer MoS₂, with two interfaces", "formula": "Mo12H8O89P34S24", "method": "A stack is periodic, with one perfect trigonal prismatic sheet of 12 formula units between the two faces of a film of the insulator. The film was melted and quenched alone by the learned potential PET-MAD, with every mass set to 25 u, and four hydrogens on each face, which extra anions balance (two H₂O in an oxide). Restraints kept it within 21 Å, the anions apart, and each hydrogen on an anion near its face. That potential, with D3's dispersion, laid the sheet on the film and set the stack's height. Then r²SCAN+rVV10 relaxed its atoms for up to about eight steps at Γ, and r²SCAN at one other k-point lined up the sheet and the film's middle by the potentials at their atoms. The insulator's edges are medians over 6 cells of the glass alone, which PET-MAD quenched and r²SCAN relaxed. They are from PBE0 with 1/ε∞ of exact exchange, in one snapshot of PET-MAD's zero-point and 300 K vibrations. The sheet is cut from the 2H crystal, as r²SCAN+rVV10 relaxes that. Its edges are the free sheet's in HSE06, each moved as spin–orbit coupling moves r²SCAN's. The code is our DFT code, but for the crystal, the spin–orbit shifts and the glass's ε∞, which are VASP's.", "check_against_measurements": {"summary": "This method failed its check, against 20 barriers for holes by photoemission on MoS₂ and WS₂ of one or more layers. A change of insulator was 1.31 eV off (root mean square), where 0.5 was allowed and predicting no change gives 1.28. The values were 1.0 eV off, and the worst, one each of TiO₂ and ZnO, 2.5 eV. Three changes of channel on silica were 0.95 eV off, against 0.57. Six conduction edges by internal photoemission were from 0.4 eV too low to 1.4 eV too high. These figures are from before hydrogen was tethered to the anions in the melt. The channel's gap, which the barrier for electrons subtracts, is unchecked, as are the density, the permittivity and the bonds.", "properties": {}}, "caveats": ["The barriers rest on the dipoles of the film's faces, which the potential and the assumed amount of hydrogen set, and the standard errors leave that out. The potential feels no long-range field, and nothing keeps a film unpolarised. So a stack's barriers are for the film's middle, between faces whose own can differ by 2 eV. An insulator that is grown on a sheet may meet it quite differently, and its screening of the sheet's gap isn't included.", "A stack has a gap if r²SCAN gives it over 0.3 eV at its one k-point. The others are averaged in, and the mean is unsound if they are the majority.", "By our own rule, a cell is partly crystallised if its cations' strongest Bragg peak is over half a perfect crystal's. Glassy ones have 0.15 to 0.4 of it, and some lie between.", "The hybrid's gaps of these glasses can miss those of real films by about 2 eV either way. Silica's is 9.9 eV against a measured 8.9 (Afanas'ev and Stesmans, 2000).", "The quick quench leaves defects in some films, such as molecules of water, or silicon with under four anions."], "this_stack": {"electron_barrier_ev": 3.497, "hole_barrier_ev": 3.323, "r2scan_gap_at_one_k_point_ev": 0.031}, "mean_of_all_stacks": {"electron_barrier_ev": 2.733, "hole_barrier_ev": 4.087, "percent_with_a_gap": 68.75}, "partly_crystallised": false, "strongest_bragg_peak_of_the_cations": 0.257, "closest_pair_across_without_hydrogen": {"atoms": "S–O", "angstrom": 2.88}, "hydrogens_on_no_anion": 0, "oxygens_with_two_or_more_hydrogens": 1, "quench_ps": 15.3, "structure_from_learned_potential": {"lattice_angstrom": [[11.0, 0.0, 0.0], [-5.5, 9.526, 0.0], [0.0, 0.0, 27.562]], "sites_fractional": [["Mo", 0.1665, 0.6665, 0.0541], ["S", 0.831, 0.3307, 0.9973], ["S", 0.8326, 0.3324, 0.1088], ["Mo", 0.3322, 0.999, 0.0539], ["S", 0.0005, 0.666, 0.9969], ["S", 0.9982, 0.6656, 0.11], ["Mo", 0.1648, 0.165, 0.0541], ["S", 0.8326, 0.8328, 0.9972], ["S", 0.8329, 0.8314, 0.1101], ["Mo", 0.3334, 0.5003, 0.0546], ["S", 0.9984, 0.1649, 0.9976], ["S", 0.9985, 0.1655, 0.1108], ["Mo", 0.4999, 0.8327, 0.0544], ["S", 0.1681, 0.5005, 0.9982], ["S", 0.1656, 0.4997, 0.1107], ["Mo", 0.4988, 0.3324, 0.0537], ["S", 0.1658, 0.9992, 0.9974], ["S", 0.1646, 0.9977, 0.1103], ["Mo", 0.6659, 0.6664, 0.0535], ["S", 0.3318, 0.3332, 0.998], ["S", 0.3322, 0.3322, 0.1106], ["Mo", 0.8324, 0.998, 0.0542], ["S", 0.4988, 0.6662, 0.9977], ["S", 0.5007, 0.6669, 0.1106], ["Mo", 0.6652, 0.1641, 0.0537], ["S", 0.3337, 0.8332, 0.9977], ["S", 0.3329, 0.8336, 0.1106], ["Mo", 0.8321, 0.4991, 0.053], ["S", 0.4988, 0.1653, 0.9972], ["S", 0.499, 0.1659, 0.1101], ["Mo", 0.9987, 0.8318, 0.0535], ["S", 0.6649, 0.4992, 0.9967], ["S", 0.6657, 0.5003, 0.1095], ["Mo", 0.9993, 0.3319, 0.0537], ["S", 0.6662, 0.9974, 0.9978], ["S", 0.6666, 0.9994, 0.1108], ["O", 0.1112, 0.6722, 0.5521], ["O", 0.6013, 0.8993, 0.721], ["O", 0.3609, 0.8127, 0.2544], ["O", 0.7502, 0.1498, 0.5767], ["O", 0.0197, 0.4939, 0.8314], ["P", 0.5211, 0.3536, 0.4103], ["O", 0.484, 0.0662, 0.742], ["P", 0.7644, 0.3168, 0.2262], ["O", 0.1781, 0.7447, 0.3239], ["O", 0.8532, 0.2375, 0.8383], ["O", 0.6714, 0.4799, 0.4016], ["P", 0.232, 0.4404, 0.2971], ["O", 0.1274, 0.9399, 0.3216], ["P", 0.1108, 0.3834, 0.6289], ["O", 0.107, 0.8206, 0.3984], ["P", 0.1237, 0.8172, 0.5327], ["P", 0.6018, 0.3956, 0.8035], ["P", 0.0666, 0.6956, 0.4367], ["O", 0.0423, 0.0318, 0.4506], ["P", 0.098, 0.6332, 0.6078], ["O", 0.5996, 0.8992, 0.4324], ["P", 0.8181, 0.5031, 0.3783], ["O", 0.8258, 0.7698, 0.63], ["P", 0.2083, 0.882, 0.3539], ["P", 0.8411, 0.1124, 0.6029], ["O", 0.9416, 0.971, 0.28], ["O", 0.7937, 0.0213, 0.4961], ["P", 0.5073, 0.7917, 0.5777], ["O", 0.1699, 0.0474, 0.7313], ["O", 0.2817, 0.2779, 0.8798], ["P", 0.9942, 0.3637, 0.8607], ["O", 0.6701, 0.4637, 0.7534], ["P", 0.4701, 0.1034, 0.6858], ["O", 0.3893, 0.7212, 0.337], ["O", 0.8516, 0.6317, 0.7003], ["O", 0.9576, 0.6291, 0.6247], ["O", 0.4541, 0.8833, 0.5572], ["O", 0.0677, 0.1169, 0.3588], ["O", 0.9776, 0.6854, 0.2395], ["O", 0.4229, 0.4356, 0.539], ["O", 0.1559, 0.4165, 0.6787], ["O", 0.6278, 0.0496, 0.8084], ["O", 0.9574, 0.6807, 0.8674], ["O", 0.4031, 0.5292, 0.2946], ["O", 0.1931, 0.5573, 0.2803], ["O", 0.8159, 0.3691, 0.3753], ["O", 0.6617, 0.6887, 0.7321], ["P", 0.6331, 0.2222, 0.474], ["O", 0.425, 0.302, 0.3693], ["P", 0.3875, 0.4851, 0.5853], ["O", 0.3106, 0.9921, 0.6772], ["O", 0.2217, 0.3366, 0.4772], ["O", 0.9361, 0.0398, 0.7534], ["O", 0.8796, 0.0091, 0.5752], ["P", 0.7987, 0.9102, 0.5306], ["O", 0.5177, 0.6171, 0.3834], ["O", 0.7742, 0.0302, 0.6526], ["O", 0.4686, 0.509, 0.6291], ["O", 0.1619, 0.0997, 0.6414], ["O", 0.4208, 0.0865, 0.5845], ["O", 0.5496, 0.0375, 0.6573], ["O", 0.2452, 0.4628, 0.3555], ["O", 0.8017, 0.4549, 0.1944], ["P", 0.3397, 0.3185, 0.4916], ["O", 0.0456, 0.7703, 0.4837], ["P", 0.4202, 0.0095, 0.5422], ["O", 0.024, 0.1003, 0.8823], ["O", 0.7732, 0.9863, 0.8602], ["O", 0.5959, 0.2516, 0.8043], ["O", 0.7136, 0.788, 0.2316], ["O", 0.3548, 0.9807, 0.3625], ["P", 0.8291, 0.6519, 0.8421], ["O", 0.7301, 0.1689, 0.4494], ["P", 0.14, 0.2101, 0.8533], ["P", 0.6298, 0.1537, 0.769], ["O", 0.7066, 0.3426, 0.5052], ["P", 0.0056, 0.9746, 0.3262], ["O", 0.5245, 0.0744, 0.4995], ["P", 0.8426, 0.5574, 0.2439], ["O", 0.2236, 0.7182, 0.6363], ["O", 0.2807, 0.9084, 0.5143], ["O", 0.1098, 0.3328, 0.8376], ["P", 0.7493, 0.6281, 0.7404], ["O", 0.5172, 0.2497, 0.6774], ["O", 0.396, 0.6389, 0.5693], ["P", 0.7217, 0.094, 0.8573], ["O", 0.9885, 0.2274, 0.6204], ["P", 0.4076, 0.5893, 0.3497], ["O", 0.3354, 0.1872, 0.5052], ["O", 0.7223, 0.4853, 0.8419], ["O", 0.1725, 0.6543, 0.4404], ["O", 0.5424, 0.8188, 0.6324], ["O", 0.2196, 0.3954, 0.5893], ["O", 0.5454, 0.2274, 0.4306], ["P", 0.7282, 0.0263, 0.4446], ["P", 0.9754, 0.0316, 0.4056], ["O", 0.0443, 0.47, 0.6048], ["O", 0.4757, 0.4059, 0.4559], ["P", 0.1747, 0.0089, 0.6763], ["O", 0.9958, 0.3698, 0.9134], ["P", 0.0895, 0.1345, 0.7496], ["O", 0.7511, 0.2289, 0.7379], ["O", 0.1671, 0.1601, 0.8035], ["O", 0.6488, 0.11, 0.8986], ["O", 0.061, 0.8458, 0.6757], ["O", 0.4693, 0.3893, 0.8147], ["O", 0.8633, 0.6094, 0.3394], ["O", 0.0817, 0.8824, 0.5697], ["O", 0.8558, 0.6918, 0.7861], ["O", 0.8572, 0.0735, 0.4085], ["P", 0.9183, 0.73, 0.6531], ["O", 0.7374, 0.71, 0.8629], ["P", 0.2879, 0.7208, 0.2947], ["O", 0.8425, 0.8167, 0.5119], ["O", 0.6005, 0.2301, 0.2326], ["O", 0.1523, 0.3063, 0.2736], ["O", 0.9122, 0.5892, 0.4273], ["O", 0.8233, 0.2312, 0.2102], ["O", 0.6395, 0.8182, 0.5505], ["O", 0.9071, 0.8902, 0.3718], ["O", 0.8246, 0.419, 0.2728], ["P", 0.6175, 0.9449, 0.6714], ["O", 0.7053, 0.5596, 0.2524], ["H", 0.7067, 0.6523, 0.2466], ["H", 0.7981, 0.863, 0.2475], ["H", 0.5632, 0.2785, 0.2514], ["H", 0.6387, 0.806, 0.2394], ["H", 0.7538, 0.8032, 0.8541], ["H", 0.0057, 0.565, 0.8493], ["H", 0.3636, 0.3267, 0.8567], ["H", 0.8804, 0.034, 0.8692]]}, "structure_after_r2scan": {"lattice_angstrom": [[11.0, 0.0, 0.0], [-5.5, 9.526, 0.0], [0.0, 0.0, 27.562]], "sites_fractional": [["Mo", 0.1813, 0.6944, 0.0549], ["S", 0.8469, 0.3598, 0.9975], ["S", 0.8494, 0.3606, 0.1093], ["Mo", 0.3477, 0.0277, 0.0549], ["S", 0.0149, 0.694, 0.998], ["S", 0.0134, 0.6926, 0.111], ["Mo", 0.1803, 0.1937, 0.0548], ["S", 0.8481, 0.861, 0.9981], ["S", 0.8476, 0.8601, 0.1113], ["Mo", 0.3476, 0.5276, 0.0549], ["S", 0.0141, 0.193, 0.9982], ["S", 0.014, 0.1944, 0.1112], ["Mo", 0.5147, 0.861, 0.0549], ["S", 0.1824, 0.5286, 0.9984], ["S", 0.1804, 0.5269, 0.1112], ["Mo", 0.5143, 0.3606, 0.0547], ["S", 0.1809, 0.0271, 0.9984], ["S", 0.1804, 0.0269, 0.1113], ["Mo", 0.6811, 0.6945, 0.0544], ["S", 0.3473, 0.3607, 0.9986], ["S", 0.3473, 0.3604, 0.1113], ["Mo", 0.8476, 0.027, 0.0549], ["S", 0.514, 0.6942, 0.9983], ["S", 0.5146, 0.6943, 0.1113], ["Mo", 0.6812, 0.1939, 0.0543], ["S", 0.3479, 0.8612, 0.9985], ["S", 0.3477, 0.8609, 0.1114], ["Mo", 0.8473, 0.5267, 0.0541], ["S", 0.5139, 0.1939, 0.9981], ["S", 0.5152, 0.1945, 0.1113], ["Mo", 0.0143, 0.8599, 0.0547], ["S", 0.6802, 0.5272, 0.9978], ["S", 0.6815, 0.5285, 0.1103], ["Mo", 0.0148, 0.3604, 0.0538], ["S", 0.6811, 0.0267, 0.9984], ["S", 0.6812, 0.0277, 0.1113], ["O", 0.1083, 0.6576, 0.5438], ["O", 0.5934, 0.8868, 0.7194], ["O", 0.3783, 0.8015, 0.2542], ["O", 0.7385, 0.1295, 0.5757], ["O", 0.0578, 0.5075, 0.8292], ["P", 0.5289, 0.3624, 0.4181], ["O", 0.4786, 0.0548, 0.7435], ["P", 0.7448, 0.3004, 0.2295], ["O", 0.1734, 0.7411, 0.3146], ["O", 0.8631, 0.2598, 0.8368], ["O", 0.6824, 0.4886, 0.412], ["P", 0.2414, 0.4381, 0.3015], ["O", 0.0894, 0.9113, 0.3145], ["P", 0.1013, 0.3664, 0.6275], ["O", 0.0984, 0.8083, 0.391], ["P", 0.1199, 0.8043, 0.5264], ["P", 0.5962, 0.4059, 0.8028], ["P", 0.0771, 0.6918, 0.43], ["O", 0.049, 0.0304, 0.4497], ["P", 0.0993, 0.6162, 0.5991], ["O", 0.5987, 0.9167, 0.4264], ["P", 0.8092, 0.4957, 0.3785], ["O", 0.825, 0.7449, 0.6217], ["P", 0.1907, 0.8738, 0.3443], ["P", 0.8332, 0.0958, 0.6012], ["O", 0.9046, 0.9593, 0.2825], ["O", 0.7778, 0.0031, 0.496], ["P", 0.5011, 0.7756, 0.5759], ["O", 0.1402, 0.9986, 0.7335], ["O", 0.2798, 0.2688, 0.88], ["P", 0.0141, 0.3724, 0.8581], ["O", 0.6461, 0.4667, 0.7502], ["P", 0.456, 0.0866, 0.6877], ["O", 0.3797, 0.7198, 0.3419], ["O", 0.8333, 0.5927, 0.6905], ["O", 0.9556, 0.6022, 0.6175], ["O", 0.4473, 0.8597, 0.5498], ["O", 0.06, 0.1033, 0.3572], ["O", 0.9363, 0.6685, 0.2313], ["O", 0.4374, 0.4216, 0.5511], ["O", 0.1137, 0.3981, 0.6787], ["O", 0.6314, 0.0707, 0.8118], ["O", 0.9756, 0.6814, 0.8578], ["O", 0.4119, 0.5321, 0.3043], ["O", 0.2008, 0.5505, 0.2811], ["O", 0.7818, 0.352, 0.3709], ["O", 0.7016, 0.7157, 0.7242], ["P", 0.6344, 0.2207, 0.479], ["O", 0.4353, 0.3191, 0.3766], ["P", 0.3954, 0.4772, 0.5946], ["O", 0.2995, 0.9647, 0.6801], ["O", 0.2344, 0.3434, 0.4913], ["O", 0.922, 0.0004, 0.7703], ["O", 0.8622, 0.9839, 0.575], ["P", 0.7869, 0.8907, 0.5284], ["O", 0.5, 0.6196, 0.3962], ["O", 0.7735, 0.0277, 0.6534], ["O", 0.4781, 0.5155, 0.6385], ["O", 0.1472, 0.0684, 0.6441], ["O", 0.4048, 0.0497, 0.5861], ["O", 0.549, 0.0365, 0.6588], ["O", 0.2382, 0.4606, 0.3598], ["O", 0.747, 0.4233, 0.1963], ["P", 0.3509, 0.3185, 0.5016], ["O", 0.0459, 0.7616, 0.4765], ["P", 0.4134, 0.9898, 0.5408], ["O", 0.0231, 0.0917, 0.8795], ["O", 0.7701, 0.0145, 0.8696], ["O", 0.5647, 0.2516, 0.8006], ["O", 0.6752, 0.7681, 0.2341], ["O", 0.3333, 0.9869, 0.3498], ["P", 0.8481, 0.6485, 0.8312], ["O", 0.7397, 0.1772, 0.4547], ["P", 0.1416, 0.2005, 0.8512], ["P", 0.6196, 0.1616, 0.7703], ["O", 0.7027, 0.3377, 0.5121], ["P", 0.9792, 0.9586, 0.3256], ["O", 0.5254, 0.0693, 0.5015], ["P", 0.8059, 0.5395, 0.2416], ["O", 0.2234, 0.7046, 0.6278], ["O", 0.2784, 0.8983, 0.5096], ["O", 0.1129, 0.3221, 0.8331], ["P", 0.7556, 0.6226, 0.7327], ["O", 0.4876, 0.229, 0.6792], ["O", 0.3907, 0.6198, 0.5736], ["P", 0.7288, 0.1271, 0.8603], ["O", 0.986, 0.212, 0.6123], ["P", 0.3999, 0.5907, 0.3583], ["O", 0.3413, 0.182, 0.5101], ["O", 0.7363, 0.4837, 0.8343], ["O", 0.1965, 0.6705, 0.4345], ["O", 0.5435, 0.8219, 0.629], ["O", 0.2297, 0.3754, 0.5996], ["O", 0.5491, 0.2311, 0.4357], ["P", 0.7288, 0.0317, 0.4444], ["P", 0.9745, 0.0269, 0.4062], ["O", 0.0556, 0.456, 0.5937], ["O", 0.4836, 0.4094, 0.4653], ["P", 0.1584, 0.974, 0.6778], ["O", 0.0181, 0.375, 0.911], ["P", 0.0683, 0.0918, 0.7538], ["O", 0.7399, 0.2442, 0.7394], ["O", 0.1745, 0.1498, 0.802], ["O", 0.6587, 0.1595, 0.8986], ["O", 0.0509, 0.8098, 0.6724], ["O", 0.4804, 0.4195, 0.8221], ["O", 0.8493, 0.6047, 0.3409], ["O", 0.0738, 0.8629, 0.5643], ["O", 0.8743, 0.6729, 0.7746], ["O", 0.8648, 0.0806, 0.4117], ["P", 0.9113, 0.6992, 0.6459], ["O", 0.7569, 0.7122, 0.8472], ["P", 0.2934, 0.7152, 0.2941], ["O", 0.8383, 0.8061, 0.5073], ["O", 0.5902, 0.1938, 0.2449], ["O", 0.1706, 0.3034, 0.2779], ["O", 0.931, 0.5649, 0.422], ["O", 0.817, 0.2313, 0.2095], ["O", 0.6288, 0.7902, 0.548], ["O", 0.8926, 0.8821, 0.3744], ["O", 0.8134, 0.4159, 0.2722], ["P", 0.614, 0.9403, 0.6708], ["O", 0.6735, 0.5426, 0.2581], ["H", 0.6745, 0.635, 0.2527], ["H", 0.7584, 0.8477, 0.2487], ["H", 0.5465, 0.2301, 0.2665], ["H", 0.5983, 0.7858, 0.2392], ["H", 0.7837, 0.8083, 0.8392], ["H", 0.0347, 0.577, 0.8436], ["H", 0.3649, 0.3329, 0.86], ["H", 0.8768, 0.0523, 0.8742]]}, "definitions": "The barrier for holes is the channel's valence edge less the insulator's, and that for electrons is the insulator's conduction edge less the channel's. By our own rule, the glass's valence edge passes over one filled level for every 20 anions, which in oxides usually puts it 0.2 to 0.7 eV under the highest, and with nitrogen can put it further. Its conduction edge passes over up to as many empty levels that are spread over fewer than ten atoms.", "run_times": ["r²SCAN and HSE06 on the channel in our DFT code, 2 runs (3 to 12 atoms): 8 to 30 s each on 16 vCPUs (AMD EPYC, Intel Xeon).", "melt, quench and vibrations of the glass with PET-MAD, 6 runs (112 atoms): 2,227 to 4,585 s each on 4 vCPUs (AMD EPYC).", "r²SCAN relaxation of the glass in our DFT code, 6 runs (112 atoms): 419 to 1,302 s each on 16 vCPUs (AMD EPYC, Intel Xeon).", "levels of the glass in our DFT code, once with HSE06 and twice with dielectric-dependent PBE0, 6 runs (112 atoms): 231 to 445 s each on 16 vCPUs (AMD EPYC, Intel Xeon).", "melt and quench of the film with PET-MAD, 16 runs (131 atoms): 1,345 to 3,833 s each on 4 vCPUs (AMD EPYC, Intel Xeon).", "relaxation of the sheet on the film with PET-MAD and D3, 16 runs (167 atoms): 310 to 836 s each on 4 vCPUs (AMD EPYC, Intel Xeon).", "r²SCAN+rVV10 relaxation of the stack in our DFT code, 16 runs (167 atoms): 58 to 275 s each on 16 vCPUs (AMD EPYC, Intel Xeon)."]}